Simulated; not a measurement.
{"formula": "Na3Li2Co3N3", "space_group": "P-62m", "property": "altermagnetism and spin splitting", "method": {"name": "r²SCAN", "program": "dft", "known_error": "Its classing of a given order agreed with a second analysis for all 137 antiferromagnets in our tests, so it is as sure as the calculated order and structure."}, "notes": ["The remaining notes are on the crystal's structure and ground state.", "r²SCAN can choose the wrong magnetic order, or give one to a crystal that really has none."], "caution": "The crystal's structure or ground state is in some doubt; see the notes after the results.", "structure": {"cell": {"a": 7.195, "c": 3.499}, "sites": [["Na", "3f", 0.2588, 0, 0], ["Li", "2c", "1/3", "2/3", 0], ["Co", "3g", 0.606, 0, 0.5], ["N", "3f", 0.6042, 0, 0]], "relaxed_in": "r²SCAN", "starting_structure": "a calculated one, made by putting other elements into a structure from the Materials Project or the Crystallography Open Database and relaxing it with the learned potential PET-OMat"}, "values": {"is_altermagnet": false, "largest_spin_moment_within_a_sphere_μB": 1.64}, "ground_state": {"method": "r²SCAN", "program": "dft", "energy_above_hull_meV_per_atom": 0, "magnetic_order": "antiferromagnetic"}, "notes_on_the_results": {"notes": ["In the calculated order, spins are opposed in all of the Co–Co pairs at 3.50 Å and in 2/3 at 3.83 Å. The real crystal's pattern can be another.", "It isn't an altermagnet, since a translation takes one spin's atoms to the other's, which makes the two spins' bands the same at every k-point. None of the orders that were searched is one.", "The remaining notes are on the crystal's structure and ground state.", "In its magnetic order, a distortion strains the crystal by up to 0.7% and shifts atoms by up to 0.03 Å, which is averaged out in the structure that is given.", "Calculated moments can open a gap as narrow as this crystal's in one that is really a metal, as r²SCAN's do in TaSe₂, though a real gap may also be wider."]}}